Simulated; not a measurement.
{"formula": "BiCuO2", "space_group": "Immm", "property": "relaxed structure and formation energy", "method": {"name": "r²SCAN", "program": "dft", "known_error": "On oxides and halides in our tests, it missed measured formation enthalpies by 0.07 eV per atom and volumes by 1% on average. Its competing phases and elements may have used any of our builds. Put on one zero, their energies agreed within 0.13 meV per atom in nine of ten, but about one magnetic run in fifty ended in another state."}, "notes": ["A learned potential took the relaxation's first steps, and DFT finished it. No distortion of lower symmetry was looked for, except any that an order of spins or orbitals brings, so the crystal may be unstable against one.", "The values with spin–orbit coupling rest on a further run, with no atom moved. All the others leave it out. In our tests on four compounds of Pb, formation energies lay 0.12 eV per atom below measured enthalpies on average without the coupling, and 0.03 below with it.", "The hull is built from a list of measured and predicted phases of these elements, in the same method. Most of those were relaxed by a learned potential and then loosely by DFT, which in a few left the potential's cell as it was.", "In our tests the cohesive energies of 22 transition metals missed by 0.4 eV per atom on average, and a compound carries its elements' errors in proportion.", "Without spin–orbit coupling, which lowers free atoms of Tl, Pb, Bi and Po, the cohesive energy is too high.", "The formation energy is relative to rhombohedral Bi, fcc Cu and O₂ molecules.", "The relaxed crystal is itself among the listed phases, one from the Materials Project.", "r²SCAN binds monovalent Cu in oxides too weakly against divalent Cu and the metal, by about 0.1 eV for each Cu atom in our test against measurement. So it makes Cu₂O unstable against CuO and Cu, though the real one is stable.", "r²SCAN puts Cu's and Ag's filled d levels too high, so such a compound's gap is typically 0.8 to 1.5 eV too narrow, and can close."], "caution": "Some of these results are doubtful; see the notes after them.", "structure": {"cell": {"a": 3.999, "b": 5.915, "c": 11.15}, "sites": [["Bi", "4i", 0, 0, 0.3053], ["Cu", "4g", 0, 0.2204, 0], ["O", "8l", 0, 0.2518, 0.162]], "relaxed_in": "r²SCAN", "before_relaxation": {"source": "a calculated one from the Alexandria database", "space_group": "Immm", "cell": {"a": 3.962, "b": 6.024, "c": 11.394}, "sites": [["Bi", "4i", 0, 0, 0.3037], ["Cu", "4g", 0, 0.2238, 0], ["O", "8l", 0, 0.2541, 0.1602]]}}, "values": {"formation_energy_eV_per_atom": -0.922, "energy_above_hull_meV_per_atom": 95, "cohesive_energy_eV_per_atom": 3.89, "band_gap_eV": 0.85, "gap_is_direct": false, "least_direct_gap_eV": 0.91, "density_g_per_cm3": 7.67, "volume_Å3_per_atom": 16.48, "magnetic_order": "none", "formation_energy_with_spin_orbit_eV_per_atom": -0.809, "band_gap_with_spin_orbit_eV": 0.78, "least_direct_gap_with_spin_orbit_eV": 0.84, "dimensions_of_bonding": 3, "is_polar": false, "nearest_neighbours_Å": {"Cu–O": 1.82, "Bi–O": 2.18}, "neighbours": {"Bi": "6 O (2 at 2.18 and 4 at 2.51 Å, the nearest two 86° apart)", "Cu": "2 O at 1.82 Å (168° apart) and 1 Cu at 2.61 Å", "O": "1 Cu at 1.82 Å and 3 Bi (1 at 2.18 and 2 at 2.51 Å)"}, "shortest_distances_of_other_pairs_Å": {"Bi–Cu": 3.38, "Bi–Bi": 3.78}, "lowest_mixture_of_other_formulas": [{"formula": "Bi2CuO4", "space_group": "P4/ncc", "share_of_atoms": 0.875, "formation_energy_eV_per_atom": -1.162, "structure_is_from": "the Materials Project"}, {"formula": "Cu", "share_of_atoms": 0.125}], "energy_above_that_mixture_meV_per_atom": 95}, "notes_on_the_results": {"notes": ["In a separate calculation of its elastic constants at 0 K, a strain lowered the structure's energy, so it came out mechanically unstable. These values are for it undistorted.", "Through its 6 O, Bi shares edges with 6 Bi. That count leaves out Cu.", "Another structure of this formula, one from the Materials Project in space group P2_1/m, lies 46 meV per atom below the crystal. That structure has a formation energy of −0.968 eV per atom and 16.1 Å³ per atom, and is listed with 8 atoms in its primitive cell. On its own mesh of k-points, that structure's gap is 1.2 eV in r²SCAN.", "No lower state came from starting with parallel or opposed spins.", "The band gap is indirect, from the zone-boundary point k = (0.5, 0, 0.5) to a point near k = (0.43, 0, 1). The least direct gap lies at a point near k = (0.56, 0, 0). Here k is in the reciprocal axes of the conventional cell.", "Spin–orbit coupling changes the gap by at most a third, and on average narrows the direct gaps by under a third of the least one, so the bands are taken not to be inverted by it."]}, "run_times": {"relaxation_and_ground_state": ["The learned potential PET-MAD, first guess at the structure, which DFT may not use (8 atoms): 10 s on 4 vCPUs (Intel Xeon).", "r²SCAN single point, 5 runs (8 atoms): from 6 s (48 k-points, light settings) to 12 s (320 k-points) on 4 vCPUs (AMD EPYC), summing to 45 s.", "r²SCAN relaxation (8 atoms, 135 k-points, 6 steps): 14 s on 4 vCPUs (AMD EPYC).", "r²SCAN single point with band energies, 3 runs (8 atoms, 192 k-points): from 11 s (bands at 10 k-points) to 15 s (bands at 162 k-points) on 4 vCPUs (AMD EPYC), summing to 39 s.", "r²SCAN+SOC single point with band energies, 2 runs (8 atoms, 120 k-points): 7 s (bands at 11 k-points) and 10 s (with a search for the band edges over many further k-points) on 16 vCPUs (AMD EPYC).", "Together these used 12 vCPU-minutes."]}}